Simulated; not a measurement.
{"formula": "Cs6Au2IBr3", "space_group": "C2/m", "property": "Mössbauer parameters", "of": {"nucleus": "197Au"}, "method": {"name": "r²SCAN+rVV10", "program": "dft", "known_error": "Those of linear gold(I) were 11 to 38% too small, and those of square-planar gold(III) up to 1.9 mm/s off, most of all where the measured one is near zero."}, "notes": ["Spin–orbit coupling is left out, which can move the gradients at and beside Au and I. In our tests it moved some heavy elements' by next to nothing, and Bi's in Bi₂Se₃ by over half.", "The line was fitted to shifts from −1.47 to +2.45 mm/s, so one outside that range may be further off.", "The remaining notes are on the crystal's structure and ground state.", "In our tests on compounds of Rh, Ir, Pd, Pt or Au with oxygen or a halogen, the gap in r²SCAN+rVV10 was typically 30 to 50% narrower than HSE06's, which may itself be too wide."], "values": {"sites": {"Au": {"isomer_shift_mm_per_s": null, "quadrupole_splitting_mm_per_s": 0.09, "Vzz_1e21_V_per_m2": 0.77, "asymmetry": 0.79, "Vzz_axis": "at 48° to its shortest bond (to Cs)"}}}, "structure": {"cell": {"a": 22.467, "b": 5.14, "c": 10.324, "beta": 103.72}, "sites": [["Cs", "4i", 0.1665, 0, 0.5839], ["Cs", "4i", 0.172, 0, 0.0874], ["Cs", "4i", 0.4979, 0, 0.7359], ["Au", "4i", 0.3316, 0, 0.6638], ["I", "2a", 0, 0, 0], ["Br", "2c", 0, 0, 0.5], ["Br", "4i", 0.336, 0, 0.1679]], "relaxed_in": "r²SCAN+rVV10", "starting_structure": "a calculated one from the Alexandria database"}, "ground_state": {"method": "r²SCAN+rVV10", "program": "dft", "energy_above_hull_meV_per_atom": 70, "magnetic_order": "none"}, "notes_on_the_results": {"notes": ["The parameters are for atoms at rest. Velocities are for the γ ray of 77.3 keV. The splitting has the sign of eQVzz, for the ground level's tabulated quadrupole moment Q of +547 mb (Stone, IAEA, INDC(NDS)-0833, 2021).", "At Au the isomer shift comes out as +8.55 mm/s.", "By Löwdin's projections in the DFT code, Au's d orbitals hold 9.84 electrons, and dxy + dx²−y² − (dxz + dyz)/2 − dz² is 0.00, with z along the axis of Vzz. These counts move charge from anions to cations, so they compare only between sites with like neighbours, and to about 0.03 electron. A positive imbalance makes Vzz more positive, but uneven p orbitals, which aren't counted, often outweigh it.", "The isomer shift is against a source in Pt, from the density at the nucleus by a straight line that is fitted to the measured shifts of 12 sites. It misses those by nearly a fifth of their range, so the shift isn't given as a value."]}, "run_times": {"this_property": ["r²SCAN+rVV10 single point with electric field gradients (12 atoms, 80 k-points): 79 s on 4 vCPUs (Intel Xeon).", "r²SCAN+rVV10 single point (12 atoms, 80 k-points): 25 s on 16 vCPUs (Intel Xeon).", "Together these used 12 vCPU-minutes."]}}